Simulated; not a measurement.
{"formula": "Rb2Y2Te3S", "space_group": "P3m1", "property": "spin–orbit splittings at the band edges", "method": {"name": "r²SCAN with spin–orbit coupling", "program": "dft", "known_error": "In our tests on 11 semiconductors with no atom heavier than tellurium, r²SCAN's split-off energies were typically 5% under the measured ones (in Carrier and Wei, arXiv:cond-mat/0403409), while its gaps are usually too narrow, and its spin splittings have had only one test against measurement (Sakano et al., arXiv:1205.3005)."}, "notes": ["The bands, and so the gap, were made self-consistent with spin–orbit coupling, with no atom moved.", "The remaining notes are on the crystal's structure and ground state.", "The gap in r²SCAN+rVV10 is typically 20 to 30% too narrow, by our tests.", "With spin–orbit coupling a gap in r²SCAN+rVV10 is usually too narrow, so it needn't be nearer the real one than the gap without."], "values": {"r²SCAN_gap_without_the_coupling_eV": 1.48, "r²SCAN_gap_with_the_coupling_eV": 1.2, "valence_top_at": "Γ", "conduction_bottom_at": "M", "valence_spin_splitting_meV": 0, "valence_spin_splitting_coefficient_α_eV_Å": "under 0.05", "conduction_spin_splitting_meV": 0, "conduction_spin_splitting_coefficient_α_eV_Å": "under 0.05"}, "structure": {"cell": {"a": 4.357, "c": 16.576}, "sites": [["Rb", "1a", 0, 0, 0], ["Rb", "1b", "1/3", "2/3", 0.4791], ["Y", "1c", "2/3", "1/3", 0.2178], ["Y", "1c", "2/3", "1/3", 0.7397], ["Te", "1a", 0, 0, 0.3254], ["Te", "1a", 0, 0, 0.6337], ["Te", "1b", "1/3", "2/3", 0.8461], ["S", "1b", "1/3", "2/3", 0.1377]], "relaxed_in": "r²SCAN+rVV10", "starting_structure": "a calculated one from the Open Quantum Materials Database"}, "ground_state": {"method": "r²SCAN+rVV10", "program": "dft", "energy_above_hull_meV_per_atom": 33, "magnetic_order": "none"}, "notes_on_the_results": {"notes": ["Without the coupling, neither edge is a threefold level that lies clear of the other bands, so no split-off energy is given.", "Spins at the valence edge: the band's two branches lie within 1 meV of each other. Near Γ they have no splitting that is linear in k, or one with a coefficient under 0.05 eV Å.", "Spins at the conduction edge: the band's two branches lie within 1 meV of each other. Near M they have no splitting that is linear in k, or one with a coefficient under 0.05 eV Å. The fit gives about 0.011, which is too small to be resolved here."]}, "run_times": {"this_property": ["r²SCAN single point, 2 runs (8 atoms): 9 s (36 k-points) and 20 s (225 k-points) on 4 vCPUs (Intel Xeon).", "r²SCAN single point with band energies, 3 runs (8 atoms, 36 k-points): from 15 s (bands at 27 k-points) to 26 s (bands at 50 k-points) on 4 vCPUs (Intel Xeon), summing to 56 s.", "r²SCAN+SOC single point with band energies (8 atoms, 36 k-points, with a search for the band edges over many further k-points): 43 s on 16 vCPUs (Intel Xeon).", "Together these used 17 vCPU-minutes."]}}